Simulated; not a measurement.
{"formula": "C12H26Cl2N2O4Pd", "space_group": "P-1", "property": "refractive index and optical absorption", "method": {"name": "r²SCAN+rVV10 by independent particles, moved to HSE06's gap, without excitons, local fields, phonons or spin–orbit coupling", "program": "dft", "known_error": "In our tests on three crystals of molecules or rare-gas atoms the refractive index was 6 to 9% too high, partly because their relaxed cells are denser than the measured ones."}, "notes": ["If this gap lies between the filled and the empty d levels of Pd, excitations within that shell can absorb light far below it.", "The onsets rest on HSE06's gap, which is too narrow in such crystals, and leave out excitons, which lower a real edge and so take back much of that error, or reverse it. In our two tests, that gap lay 0.3 and 0.4 eV above the measured edge of absorption.", "The remaining notes are on the crystal's structure and ground state.", "In a crystal of molecules, the gap in r²SCAN+rVV10 was typically 35 to 45% narrower than by G₀W₀ in our tests."], "caution": "Some of these results are doubtful; see the notes after them.", "values": {"refractive_index_at_long_wavelengths": 1.68, "electronic_permittivity": 2.83, "refractive_index_at_589_nm": 1.7, "refractive_index_at_589_nm_by_polarisation": {"at 33° from c": 1.64, "at 29° from a": 1.73, "at 36° from b": 1.74}, "birefringence_at_long_wavelengths": 0.093, "birefringence_at_589_nm": 0.104, "abbe_number": 46, "onset_of_direct_absorption_at_1_per_μm_eV": 4.65, "onset_above_band_gap_eV": 0.66, "onset_of_direct_absorption_at_10_per_μm_eV": 5.56, "direct_absorption_at_589_nm_per_μm": 0, "efficiency_of_an_ideal_solar_cell_0.5_μm_thick_by_direct_absorption_percent": 0.0}, "structure": {"cell": {"a": 6.521, "b": 7.73, "c": 7.763, "alpha": 84.04, "beta": 81.16, "gamma": 87.53}, "sites": [["N", "2i", 0.257, 0.8539, 0.9033], ["H", "2i", 0.0328, 0.5103, 0.6484], ["H", "2i", 0.0604, 0.022, 0.6346], ["H", "2i", 0.1168, 0.373, 0.8253], ["H", "2i", 0.1354, 0.6074, 0.9744], ["H", "2i", 0.205, 0.2923, 0.4445], ["H", "2i", 0.2003, 0.7322, 0.6863], ["H", "2i", 0.2669, 0.9784, 0.4644], ["H", "2i", 0.3253, 0.5374, 0.234], ["H", "2i", 0.3745, 0.3997, 0.555], ["H", "2i", 0.3781, 0.922, 0.9288], ["H", "2i", 0.4089, 0.6105, 0.9344], ["H", "2i", 0.41, 0.7559, 0.2087], ["H", "2i", 0.4565, 0.8071, 0.6738], ["Pd", "1a", 0, 0, 0], ["C", "2i", 0.07, 0.375, 0.6955], ["C", "2i", 0.2276, 0.9993, 0.6034], ["C", "2i", 0.2503, 0.3055, 0.573], ["C", "2i", 0.2694, 0.6774, 0.9962], ["C", "2i", 0.2854, 0.6729, 0.1894], ["C", "2i", 0.2918, 0.8393, 0.7112], ["O", "2i", 0.1053, 0.7296, 0.2981], ["O", "2i", 0.335, 0.145, 0.6404], ["Cl", "2i", 0.2215, 0.1768, 0.108]], "relaxed_in": "r²SCAN+rVV10", "starting_structure": "a measured one from the Crystallography Open Database"}, "ground_state": {"method": "r²SCAN+rVV10", "program": "dft", "energy_above_hull_meV_per_atom": 202, "magnetic_order": "none"}, "notes_on_the_results": {"notes": ["Every transition is moved up by 1.53 eV, which makes the least direct gap 4.05 eV, as in HSE06. The band gap in HSE06 is 3.99 eV, and without phonons nothing is absorbed between the two.", "The transition across r²SCAN+rVV10's least direct gap, at Γ, is forbidden or nearly so: its Kane energy 2|p|²/m is under 0.01 eV. The first transition at that point whose mean Kane energy is 1 eV or more lies 2.25 eV higher.", "Direct absorption that is under 1 per μm, but can still matter in a thick piece, begins at the least direct gap of 4.05 eV.", "Some polarisation reaches 1 per μm at 4.61 eV, and at 6.34 eV all of them do, a spread of 1.74 eV. The first polarisation lies at 27° from a and the last at 38° from c, 82° apart. In between, the strongest absorption falls back to 0.18 per μm, at 6.03 eV.", "Up to 11 eV, the mean ε₂, smoothed by 0.1 eV, has peaks of 0.65 at 5.7 eV and 3.5 at 6.4 eV.", "Spin–orbit coupling, which is left out, narrows the band gap by 0.05 eV, and may move the onsets by as much."]}, "run_times": {"this_property": ["HSE06 single point with band energies (47 atoms, 36 k-points, bands at 6 k-points): 34 s on 32 vCPUs (AMD EPYC).", "r²SCAN+rVV10 single point with independent-particle optics (47 atoms, 48 k-points, 12-point k-mesh for the optics, 177 bands, k·p interpolation between the k-points): 25 s on 16 vCPUs (AMD EPYC).", "r²SCAN+rVV10 single point with independent-particle optics (47 atoms, 48 k-points, 1 k-point for the optics, 68 empty bands): 21 s on 16 vCPUs (AMD EPYC).", "Together these used 30 vCPU-minutes."]}}